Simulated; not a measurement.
{"formula": "CoPuO4", "space_group": "Cmmm", "property": "electric field gradients and quadrupole couplings", "method": {"name": "r²SCAN+U (U = 2.3 eV on Co and 1 eV on Pu)", "program": "dft", "known_error": "In our tests on 74 crystals, none a known magnet or with a U, 83 quadrupole couplings lay typically 10% from the measured ones, but small ones can be far off, and in four salts with nearly degenerate d orbitals Fe's Mössbauer splittings were mostly 1.6 to 3 times too large."}, "notes": ["The gradients are for atoms at rest. Vzz is the tensor's principal value of largest size. A coupling is the size of eQVzz/h, for the isotope's tabulated quadrupole moment Q (Stone, IAEA, INDC(NDS)-0833, 2021). A site's number counts its element's sites in the structure's order.", "Spin–orbit coupling is left out, which can move the gradients at and beside Pu. In our tests it moved some heavy elements' by next to nothing, and Bi's in Bi₂Se₃ by over half.", "The gradients are those of the magnetic state, whose order, uneven filling of the orbitals or slight distortion can give a site a gradient or an asymmetry that the structure's symmetry forbids. Where it makes a site's atoms differ, the largest is given. An NQR line leaves out the hyperfine field of that order, which would split it.", "The remaining notes are on the crystal's structure and ground state.", "In our tests on oxides, the gap in r²SCAN with a U missed measured ones by 0.5 eV on average, and was about as often too wide as too narrow.", "r²SCAN+U can choose the wrong magnetic order, or give one to a crystal that really has none."], "caution": "The crystal's structure or ground state is in some doubt; see the notes after the results.", "structure": {"cell": {"a": 6.455, "b": 6.501, "c": 3.477}, "sites": [["Co", "2a", 0, 0, 0], ["Pu", "2c", 0.5, 0, 0.5], ["O", "4h", 0.2045, 0, 0.5], ["O", "4i", 0, 0.2998, 0]], "relaxed_in": "r²SCAN+U (U = 2.3 eV on Co and 1 eV on Pu)", "starting_structure": "a calculated one from the Alexandria database"}, "values": {"sites": {"Co": {"Vzz_1e21_V_per_m2": 8.96, "asymmetry": 0.52, "Vzz_axis": "along a", "isotope": "59Co", "quadrupole_coupling_size_MHz": 91.0, "highest_NQR_line_MHz": 19.0}, "Pu": {"Vzz_1e21_V_per_m2": null}, "O1": {"Vzz_1e21_V_per_m2": 5.01, "asymmetry": 0.68, "isotope": "17O", "quadrupole_coupling_size_MHz": 3.1, "highest_NQR_line_MHz": 0.866}, "O2": {"Vzz_1e21_V_per_m2": -4.96, "asymmetry": 0.26, "isotope": "17O", "quadrupole_coupling_size_MHz": 3.07, "highest_NQR_line_MHz": 0.908}}}, "ground_state": {"method": "r²SCAN+U", "program": "dft", "energy_above_hull_meV_per_atom": 163, "magnetic_order": "antiferromagnetic"}, "notes_on_the_results": {"notes": ["In 10²¹ V/m², Vzz comes out as −84.0 (asymmetry 0.30) at Pu. That isn't given as a value, since the f shell may be partly filled, and this calculation can't be relied on for which of its orbitals are filled.", "By Löwdin's projections, Co's d orbitals hold 7.18 electrons, and dxy + dx²−y² − (dxz + dyz)/2 − dz² is +0.11, with z along the axis of Vzz. These counts move charge from anions to cations, so they compare only between sites with like neighbours, and to about 0.03 electron. A positive imbalance makes Vzz more positive, but uneven p orbitals, which aren't counted, often outweigh it.", "The remaining notes are on the crystal's structure and ground state.", "The ground state's moments on plutonium are the spins alone, without the orbital moments that spin–orbit coupling brings. The real moments on plutonium, and their order, may be quite different, or they may vanish.", "An order of the f orbitals strains the crystal by up to 1.0% and shifts atoms by up to 0.05 Å, which is averaged out in the structure that is given.", "The electrons with a U may settle in several states, and this is the lowest that a search found in this cell."]}, "run_times": {"this_property": ["r²SCAN+U single point with electric field gradients (12 atoms, 252 k-points, spin-polarised): 21 s on 16 vCPUs (Intel Xeon).", "r²SCAN+U single point (12 atoms, 252 k-points, spin-polarised): 37 s on 16 vCPUs (Intel Xeon).", "Together these used 15 vCPU-minutes."]}}